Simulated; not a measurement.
{"reaction": "ZnH(NH2) → Zn(NH2) + H", "what": "Loss of H from amidohydridozinc as a radical, in the gas", "ligands": {"NH2": "amido"}, "about": "Each species is calculated as one uncharged molecule in vacuum, in its lowest form found, whatever its form in a real solid, liquid or vapour. Molecules are chosen to fill series, and some have never been made.", "series": ["Loss of X from Zn(NH2)X as a radical, in the gas", "Loss of H from ZnHZ as a radical, in the gas"], "method": {"program": "The DFT code, in Gaussian basis sets, with all electrons and scalar relativity (X2C).", "structures": "Shapes, conformers and spins were searched with the learned potential OrbMol-v2. The lowest few of each spin were then relaxed in PBE0-D3(BJ), which also gave the harmonic vibrations. That used x2c-TZVPPall on C and H, and the energies' basis on other atoms.", "energies": "Single points on those structures, each with a search for lower electronic states, in x2c-TZVPPall (quadruple zeta from K on) with added diffuse functions, and with no counterpoise correction. Open shells are unrestricted, and so is a singlet where that lowers it. Each species has the spin that is lowest in ωB97M-V, which is the main method. ωB97M(2) is a double hybrid.", "CCSD(T)": "On restricted Hartree–Fock orbitals, in x2c-TZVPPall, plus MP2's change on going to x2c-QZVPPall with added diffuse functions. Hf to Hg instead have cc-pwCVTZ-PP and cc-pwCVQZ-PP, with core potentials. The valence is correlated, with any shells just under it, and the rest is frozen. It isn't extrapolated to a complete basis.", "thermal_terms": "An ideal gas at 1 bar, of rigid rotors with PBE0-D3(BJ)'s unscaled harmonic vibrations. The entropy of modes under about 100 cm⁻¹ is damped by Grimme's formula. Only one conformer counts, so entropies and free energies of floppy molecules are rough. All the methods share these terms, and the spin–orbit shift.", "charges_and_bond_orders": "Intrinsic charges and spin populations come from the DFT code's own form of intrinsic atomic orbitals, and bond orders are Wiberg–Mayer indices in similar orbitals.", "spin_orbit_coupling": "Only degenerate radicals' first-order lowering is counted, from their PBE0 orbitals, or for a free atom from the DFT code's built-in PBE atom."}, "check_against_measurements": "On 36 measured main-group bond enthalpies (nearly all to H, halogens or alkyls, and none of them to Ga or In), ωB97M-V is off by a mean of 10 kJ/mol (3.1%), and passes the marks that were set beforehand. Its changes between like molecules are 18% off, and 40 of the 40 clear ones have the right sign. The other methods' mean errors are PBE0-D3(BJ) 4.7% on 39, r²SCAN-D4 5.4% on 39, ωB97M(2) 3.3%, CCSD(T) 3.3% on 38. Cases that the two ωB97M functionals were probably fitted to don't count for those.", "check_of_the_search": "Of 139 random reactions that were searched again, with 2.5 times the effort and other random starts, 0 of 263 species and 2 of 32 saddles came out over 4 kJ/mol lower. The largest fall in a barrier was 41 kJ/mol (13%). The reaction enthalpies moved by a mean of 0.1 kJ/mol (0.04%). That leaves out 1 whose repeat hadn't ended.", "products_less_reactants": {"enthalpy_at_298_K_kJ_per_mol": {"ωB97M-V": 345.6, "PBE0-D3(BJ)": 326.6, "r²SCAN-D4": 333.9, "ωB97M(2)": 344.2, "CCSD(T)": 350.5}, "agreement": "The 5 values agree on its sign. They span 24 kJ/mol, or 7% of ωB97M-V's.", "its_parts_kJ_per_mol": {"ωB97M-V electronic energy": 359.6, "spin–orbit shift": 0.0, "PBE0-D3(BJ) zero-point energy": -18.6, "heating to 298 K": 4.6}, "PBE0-D3(BJ)_entropy_at_298_K_J_per_mol_K": 113, "ωB97M-V_Gibbs_energy_at_1_bar_kJ_per_mol": {"298 K": 312, "500 K": 289, "700 K": 265}, "D3(BJ)_dispersion's_part_of_PBE0's_value_kJ_per_mol": 0.7}, "the_broken_bond_in_PBE0-D3(BJ)": {"ligand": "H", "distances_Å": {"Zn–H": 1.504}, "bond_order": 0.63, "relaxed_force_constant_N_per_m": 237, "ligand's_intrinsic_charge_e": -0.47, "ligand's_Bader_charge_e": -0.33, "electronic_energy_to_part_the_unrelaxed_fragments_kJ_per_mol": 345, "their_relaxation_afterwards_kJ_per_mol": {"the rest": -5, "the ligand": 0}}, "ceilings_on_the_rate": {"method": "A rough ceiling, as no path was searched: the equilibrium constant, times the rate at which the two products would rejoin if every collision of hard spheres 5 Å across did so, and at most kT/h. A barrier to rejoining, a change of spin or the need to line up makes the real rate lower, perhaps by powers of ten. It's the forward rate alone, in the high-pressure limit, so a small molecule at a reactor's pressure can be far slower, and a surface far faster. The rates aren't checked against measurements, and an error of 10 kJ/mol changes one 8-fold at 300 °C. The methods share their entropies, whose error can be tenfold too, and isn't in the spread.", "200 °C": {"log10_of_the_rate_per_s": {"ωB97M-V": -21.6, "PBE0-D3(BJ)": -19.5, "r²SCAN-D4": -20.3, "ωB97M(2)": -21.5, "CCSD(T)": -22.2}, "spread_across_methods_in_powers_of_ten": 2.6, "in_ωB97M-V": {"set_by": "the products' parting", "ΔH_kJ_per_mol": 347, "log10_of_the_prefactor_of_exp(−ΔH/RT)_per_s": 16.7}}, "300 °C": {"log10_of_the_rate_per_s": {"ωB97M-V": -15.0, "PBE0-D3(BJ)": -13.3, "r²SCAN-D4": -13.9, "ωB97M(2)": -14.9, "CCSD(T)": -15.4}, "spread_across_methods_in_powers_of_ten": 2.2, "in_ωB97M-V": {"set_by": "the products' parting", "ΔH_kJ_per_mol": 347, "log10_of_the_prefactor_of_exp(−ΔH/RT)_per_s": 16.7}}, "400 °C": {"log10_of_the_rate_per_s": {"ωB97M-V": -10.3, "PBE0-D3(BJ)": -8.8, "r²SCAN-D4": -9.4, "ωB97M(2)": -10.2, "CCSD(T)": -10.7}, "spread_across_methods_in_powers_of_ten": 1.9, "in_ωB97M-V": {"set_by": "the products' parting", "ΔH_kJ_per_mol": 348, "log10_of_the_prefactor_of_exp(−ΔH/RT)_per_s": 16.7}}}, "species": [{"species": "ZnH(NH2)", "name": "amidohydridozinc", "formula": "H3NZn", "spin": "singlet", "starts_relaxed": {"by the learned potential": 24, "by DFT, until clearly higher": 3}, "in_PBE0-D3(BJ)": {"bonds_to_the_centre": [{"ligand": "H", "count": 1, "distances_Å": {"Zn–H": 1.504}, "bond_order": 0.63, "relaxed_force_constant_N_per_m": 237, "ligand's_intrinsic_charge_e": -0.47}, {"ligand": "NH2", "count": 1, "distances_Å": {"Zn–N": 1.805}, "bond_order": 0.48, "relaxed_force_constant_N_per_m": 298, "ligand's_intrinsic_charge_e": -0.7}], "angles_degrees": {"H–Zn–N": [176]}, "centre's_charge_e": {"intrinsic": 1.17, "Bader": 0.88}, "dipole_moment_D": 0.82, "highest_filled_level_eV": -6.85, "orbital_gap_eV": 6.47, "zero_point_energy_kJ_per_mol": 81.0, "entropy_at_298_K_J_per_mol_K": 260, "strongest_harmonic_infrared_bands_[cm⁻¹,km/mol]": [[325, 147], [466, 45], [504, 46], [731, 54], [2018, 108]], "atoms_Å": "Zn 0.000 0.000 0.000; H -0.321 0.316 -1.435; N 0.294 -0.316 1.753; H 0.136 -1.237 2.132; H 1.101 0.083 2.208"}}, {"species": "Zn(NH2)", "name": "amidozinc", "formula": "H2NZn", "spin": "doublet", "⟨S²⟩_in_ωB97M-V": 0.756, "starts_relaxed": {"by the learned potential": 16, "by DFT, until clearly higher": 3}, "in_PBE0-D3(BJ)": {"bonds_to_the_centre": [{"ligand": "NH2", "count": 1, "distances_Å": {"Zn–N": 1.881}, "bond_order": 0.61, "relaxed_force_constant_N_per_m": 188, "ligand's_intrinsic_charge_e": -0.69}], "centre's_charge_e": {"intrinsic": 0.69, "Bader": 0.48}, "centre's_intrinsic_spin_population": 0.68, "dipole_moment_D": 1.08, "highest_filled_level_eV": -5.71, "orbital_gap_eV": 3.07, "zero_point_energy_kJ_per_mol": 62.3, "entropy_at_298_K_J_per_mol_K": 259, "strongest_harmonic_infrared_bands_[cm⁻¹,km/mol]": [[495, 58], [606, 28], [1532, 21], [3492, 6], [3589, 6]], "atoms_Å": "Zn 0.000 0.000 0.000; N -0.374 -0.900 1.609; H -0.324 -1.907 1.485; H 0.312 -0.673 2.324"}}, {"species": "H", "name": "hydrogen atom", "formula": "H", "smiles": "[H]", "spin": "doublet", "⟨S²⟩_in_ωB97M-V": 0.75}], "run_times": ["search over shapes, conformers and spins, with the learned potential OrbMol-v2, 2 runs (4 to 5 atoms): 13 to 34 s each on 4 vCPUs (AMD EPYC, Intel Xeon).", "PBE0-D3(BJ) relaxations and vibrations, in the DFT code, 3 runs (1 to 5 atoms): 4 to 99 s each on 4 vCPUs (AMD EPYC, Intel Xeon).", "single points in four functionals, with PBE0's charges and bond orders, in the DFT code, 3 runs (1 to 5 atoms): 7 to 47 s each on 4 vCPUs (AMD EPYC, Intel Xeon).", "CCSD(T) in a triple-zeta basis, and MP2 in a quadruple-zeta one, in the DFT code, 3 runs (1 to 5 atoms): 2 to 28 s each on 4 vCPUs (AMD EPYC).", "PBE0-D3(BJ) single points of the two unrelaxed fragments, in the DFT code (4 atoms): 7 s on 4 vCPUs (AMD EPYC)."]}